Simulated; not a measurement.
{"formula": "PbCl2", "space_group": "Pnma", "property": "relaxed structure and ground state", "method": {"name": "r²SCAN0", "program": "dft", "in_general": "The crystal is relaxed with density functional theory in a plane-wave PAW code, using r²SCAN0, a hybrid of r²SCAN with a quarter of exact exchange, with spin. DFT starts from a learned potential's guess (PET-MAD or PET-OMat) where that lies near the starting structure, and from the starting structure too where the guess goes far. A few collinear magnetic orders are tried wherever a moment survives, and the relaxation keeps the starting symmetry unless such an order lowers it. All this is at 0 K, for perfectly ordered crystals, without zero-point energy, spin–orbit coupling, a Hubbard U or long-range dispersion forces. Here r²SCAN relaxes each crystal first and searches its magnetic orders. r²SCAN0 then relaxes it again on a coarser k-mesh, and its energy is corrected to the usual mesh by the change that r²SCAN shows between the two. In HSE06, where we tested it, that leaves an error of about 2 meV per atom in an insulator, and up to 20 in a metal. Where both functionals give a crystal no moments and a gap of over 0.15 eV, and r²SCAN shows that the coarser mesh displaces its structure, that is corrected in the same way.", "caveats": ["Spin–orbit coupling, which is left out, may narrow this gap. In our tests on 186 insulators with lead, pooled over methods from PBE and r²SCAN to hybrids and G₀W₀, it took 0.3 eV off the gap in the median, and up to 1.4."]}, "structure": {"cell": {"a": 7.672, "b": 4.545, "c": 9.177}, "sites": [["Pb", "4c", 0.2368, 0.25, 0.0877], ["Cl", "4c", 0.017, 0.25, 0.8438], ["Cl", "4c", 0.142, 0.25, 0.4224]], "relaxed_in": "r²SCAN0", "starting_structure": "a measured one from the Crystallography Open Database", "before_relaxation": {"space_group": "Pnma", "cell": {"a": 7.608, "b": 4.525, "c": 9.03}, "sites": [["Pb", "4c", 0.2383, 0.25, 0.0956], ["Cl", "4c", 0.0232, 0.25, 0.837], ["Cl", "4c", 0.139, 0.25, 0.4258]]}}, "values": {"volume_Å3_per_atom": 26.67, "density_g_per_cm3": 5.77, "formation_energy_eV_per_atom": -1.396, "band_gap_eV": 5.81, "least_direct_gap_eV": 6.01, "magnetic_order": "none"}, "measured": ["Measured at an unlisted temperature: a = 7.608 Å, b = 4.525 Å and c = 9.030 Å (Wyckoff, Crystal Structures, volume 1, 1963; COD 9009195). The relaxed volume is 2.9% larger. In the measured cell, the relaxed fractional coordinates put every atom within 0.08 Å of its measured place."], "notes_on_the_results": {"notes": ["Relaxed PbCl₂: space group Pnma, 12 atoms in the primitive cell, 26.67 Å³ per atom, 5.77 g/cm³", "Neighbours: Pb has 7 Cl at 2.80 to 3.16 Å [2 more Cl at 3.78 Å]. Cl1 has 3 Pb (1 at 2.80 and 2 at 3.06 Å). Cl2 has 4 Pb (2 at 2.89, 1 at 3.11 and 1 at 3.16 Å).", "Formation energy: −1.396 eV per atom, from fcc Pb (space group Fm-3m) and Cl₂ molecules.", "Magnetism: no moments.", "r²SCAN had relaxed the crystal to 26.71 Å³ per atom.", "Band gap (r²SCAN0): 5.81 eV, indirect, from a point near k = (0, 0.45, 0) to a point near k = (0.4, 0, 0.39). The least direct gap is 6.01 eV, at a point near k = (0.4, 0, 0.39). Spin–orbit coupling, which is left out, may narrow this gap. In our tests on 186 insulators with lead, pooled over methods from PBE and r²SCAN to hybrids and G₀W₀, it took 0.3 eV off the gap in the median, and up to 1.4. On this structure r²SCAN's gap is 4.30 eV, and its least direct gap is 4.44 eV. Here k is in the reciprocal axes of the conventional cell."]}, "run_times": {"this_calculation": ["r²SCAN single point, 3 runs (12 atoms): from 6 s (8 k-points) to 21 s (45 k-points, spin-polarised) on 4 vCPUs (AMD EPYC), summing to 42 s.", "r²SCAN relaxation (12 atoms, 45 k-points, 7 steps): 31 s on 4 vCPUs (AMD EPYC).", "r²SCAN relaxation (12 atoms, 120 k-points, 2 steps): 20 s on 16 vCPUs (Intel Xeon).", "r²SCAN0 relaxation (12 atoms, 8 k-points, 6 steps): 3.8 min on 16 vCPUs (Intel Xeon).", "r²SCAN single point with band energies (12 atoms, 45 k-points, bands at 69 k-points): 8 s on 16 vCPUs (AMD EPYC).", "r²SCAN single point with band energies, 3 runs (12 atoms, 45 k-points): from 8 s (bands at 20 k-points) to 13 s (bands at 39 k-points) on 4 vCPUs (AMD EPYC), summing to 31 s.", "r²SCAN0 single point with band energies (12 atoms, 16 k-points, bands at 4 k-points): 45 s on 16 vCPUs (Intel Xeon).", "Together these used 87 vCPU-minutes."]}}